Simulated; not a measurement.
{"formula": "CoSn(BO3)2", "space_group": "R-3", "property": "relaxed structure and formation energy", "method": {"name": "r²SCAN+U (U = 2.3 eV on Co)", "program": "dft", "known_error": "On oxides and halides with a U in our tests, it missed measured formation enthalpies by 0.03 eV per atom and volumes by 1% on average. Its competing phases and elements may have used one too. Put on one zero, their energies agreed within 0.13 meV per atom in nine of ten, but about one magnetic run in fifty ended in another state."}, "notes": ["A learned potential took the relaxation's first steps, and DFT finished it. No distortion of lower symmetry was looked for, except any that an order of spins or orbitals brings, so the crystal may be unstable against one.", "The values with spin–orbit coupling rest on a further run, with no atom moved and the spins started along c. All the others leave it out.", "The hull is built from a list of measured and predicted phases of these elements, in the same method. Most of those were relaxed by a learned potential and then loosely by DFT, which in a few left the potential's cell as it was.", "The energies of the metals with a U, and of O₂, F₂ and Cl₂, each have a shift that is fitted to measured formation enthalpies.", "Our list of phases has no other structure of this formula, so none was compared.", "In our tests on oxides, the gap in r²SCAN with a U missed measured ones by 0.5 eV on average, and was about as often too wide as too narrow.", "r²SCAN+U can choose the wrong magnetic order, or give one to a crystal that really has none."], "caution": "Some of these results are doubtful; see the notes after them.", "values": {"formation_energy_eV_per_atom": -2.215, "energy_above_hull_meV_per_atom": 0, "band_gap_eV": 3.62, "gap_is_direct": false, "least_direct_gap_eV": 3.79, "density_g_per_cm3": 5.08, "volume_Å3_per_atom": 9.65, "magnetic_order": "ferromagnetic", "kind_of_order_is_decided_in_this_method": false, "net_moment_μB_per_formula_unit": 3.0, "formation_energy_with_spin_orbit_eV_per_atom": -2.213, "band_gap_with_spin_orbit_eV": 3.62, "dimensions_of_bonding": 3, "is_polar": false, "nearest_neighbours_Å": {"B–O": 1.38, "Sn–O": 2.07, "Co–O": 2.13}, "neighbours": {"Co": "6 O at 2.13 Å [CoO₆ octahedron]", "Sn": "6 O at 2.07 Å [SnO₆ octahedron]", "B": "3 O at 1.38 Å", "O": "1 B at 1.38 Å, 1 Sn at 2.07 Å and 1 Co at 2.13 Å"}, "shortest_distances_of_other_pairs_Å": {"Co–Sn": 3.7}, "lowest_mixture_of_other_formulas": [{"formula": "Co4B6O13", "space_group": "I-43m", "share_of_atoms": 0.46, "formation_energy_eV_per_atom": -2.239, "structure_is_from": "the Materials Project"}, {"formula": "SnO2", "space_group": "P4_2/mnm", "share_of_atoms": 0.3, "formation_energy_eV_per_atom": -1.968, "structure_is_from": "the Materials Project"}, {"formula": "CoB4O7", "space_group": "Pbca", "share_of_atoms": 0.24, "formation_energy_eV_per_atom": -2.457, "structure_is_from": "the Materials Project"}], "energy_above_that_mixture_meV_per_atom": -5}, "measured": ["Measured: saturation moment per atom 0.213 μB (powder, in a saturating field, 1.8 K, saturation magnetization in fields up to 14 T)."], "structure": {"cell": {"a": 4.735, "c": 14.918}, "sites": [["Co", "3a", 0, 0, 0], ["Sn", "3b", 0, 0, 0.5], ["B", "6c", 0, 0, 0.2482], ["O", "18f", 0.0053, 0.2933, 0.2483]], "relaxed_in": "r²SCAN+U (U = 2.3 eV on Co)", "before_relaxation": {"source": "a calculated one, made by putting other elements into a structure from the Materials Project or the Crystallography Open Database and relaxing it with the learned potential PET-OMat", "space_group": "R-3", "cell": {"a": 4.774, "c": 15.141}, "sites": [["Co", "3a", 0, 0, 0], ["Sn", "3b", 0, 0, 0.5], ["B", "6c", 0, 0, 0.2482], ["O", "18f", 0.0026, 0.2917, 0.2484]]}}, "notes_on_the_results": {"notes": ["Another state ties with parallel spins, which are shown by convention.", "The lowest orders that were compared lie within 1 meV per magnetic atom of each other, so in this method the crystal would order only below about 10 K, if at all, unless other pairs of spins couple more strongly.", "Through its 6 O, Co shares corners with 6 Sn and 6 B. Through its 6 O, Sn shares corners with 6 Co and 6 B. Through its 3 O, B shares corners with 3 Co and 3 Sn.", "The formation energy is relative to Co's fitted energy, grey Sn, α-rhombohedral B and O₂'s fitted energy.", "The relaxed crystal is itself among the listed phases, one from OQMD.", "The magnetic order is undecided, since the lowest states are too close to rank with confidence.", "Occupations of the d shells' natural orbitals, out of 1 for each spin, with U = 2.3 eV on Co: Co, majority 1.00 × 3, 0.99 × 2 and minority 0.99 × 2, 0.10 × 2, 0.03.", "The electrons with a U may settle in several states, and this is the lowest that a search found in this cell.", "The band gap runs from the top of the valence bands at the zone-boundary point k = (0, 0.5, 1) in the minority spin to the bottom of the conduction bands at Γ in the other. The least direct gap within one spin lies at the zone-boundary point k = (0, 0.5, 1). Here k is in the reciprocal axes of the conventional cell."]}, "run_times": {"relaxation_and_ground_state": ["The learned potential PET-OMat, first guess at the structure, which DFT may not use (10 atoms): 7 s on 4 vCPUs (AMD EPYC).", "r²SCAN+U single point, 11 runs (10 atoms): from 4 s (4×4×4 k-mesh, spin-polarised, light settings) to 14 s (432 k-points, spin-polarised) on 4 vCPUs, summing to 79 s.", "r²SCAN+U single point, 2 runs (20 atoms, spin-polarised, light settings): 3 s (54 k-points) and 9 s (64 k-points) on 16 vCPUs (AMD EPYC).", "r²SCAN+U single point, 2 runs (20 atoms, spin-polarised): 3 s (49 k-points, light settings) and 4 s (216 k-points) on one H100 GPU.", "r²SCAN+U search for the lowest filling of the orbitals, 2 runs (10 atoms, 25 k-points, spin-polarised, light settings): 3 to 17 s each on 4 vCPUs.", "r²SCAN+U relaxation (10 atoms, 100 k-points, spin-polarised, 6 steps): 5 s on 16 vCPUs (AMD EPYC).", "r²SCAN+U single point with band energies, 3 runs (10 atoms, spin-polarised): from 5 s (81 k-points, bands at 12 k-points) to 18 s (432 k-points, bands at 138 k-points) on 4 vCPUs, summing to 40 s.", "r²SCAN+U+SOC single point with band energies (10 atoms, 81 k-points, bands at 12 k-points): 25 s on 4 vCPUs (AMD EPYC 9R45).", "Together these used 16 vCPU-minutes and 7 s of an H100."]}}